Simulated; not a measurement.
{"formula": "Sm2Mn2Fe15", "space_group": "R-3m", "property": "Bader charges", "method": {"name": "r²SCAN, with Bader's analysis of the density", "program": "our DFT code", "known_error": "In our tests on ten compounds of lanthanides with 4f in the core, our DFT code's charge on the lanthanide was 0.03 to 0.08 e higher than VASP's, and no other element's differed by more."}, "notes": ["Sites are numbered by element in the order of the structure's list, and are given only where an element's atoms differ by 0.05 e or more.", "A Bader charge is not an oxidation state: in a salt it's usually smaller, and in an alloy it also counts how the atoms share the space.", "Our own script averages the atoms' charges, and gives any maximum of the density on a bond between two like atoms of a non-metal or metalloid to those atoms.", "Electrons between the atoms, as in an electride, count as an atom's unless the density has a maximum there.", "The remaining notes are on the crystal's structure and ground state.", "Sm is calculated as trivalent, with its 4f electrons held in the core, so their moment and levels are left out. Its PAW file is pslibrary's, regenerated with an added f projector that was set by agreement with VASP.", "r²SCAN puts the magnetic metals Cr, Fe and Co too low in energy beside many of their compounds, so one that has been made can seem unstable, most of all where that element is among its competing phases.", "r²SCAN can give a metal moments that are too large, or that the real one lacks, and can choose the wrong order."], "structure": {"cell": {"a": 8.675, "c": 12.416}, "sites": [["Sm", "6c", 0, 0, 0.3437], ["Mn", "6c", 0, 0, 0.1026], ["Fe", "9d", 0.5, 0, 0.5], ["Fe", "18f", 0.295, 0, 0], ["Fe", "18h", 0.1671, 0.8329, 0.1762]], "relaxed_in": "r²SCAN", "starting_structure": "a calculated one from the Materials Project"}, "values": {"mean_charges_e": {"Sm": 1.45, "Mn": 0.33, "Fe": -0.24}, "charges_of_unlike_sites_e": {"Fe1": -0.3, "Fe2": -0.18, "Fe3": -0.26}, "mean_basin_volumes_Å3": {"Sm": 17.6, "Mn": 12.8, "Fe": 13.9}}, "ground_state": {"method": "r²SCAN", "program": "our DFT code", "energy_above_hull_meV_per_atom": 63, "magnetic_order_without_4f_moments": "ferromagnetic"}, "run_times": {"this_property": ["Our DFT code, r²SCAN single point with Bader charges (19 atoms, 400 k-points, spin-polarised): 81 s on 16 vCPUs (AMD EPYC)."]}}